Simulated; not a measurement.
{"material": "amorphous Al₀.₉Ta₀.₁O₁.₁₆N₀.₂₉ on monolayer WS₂", "family": "amorphous insulators on monolayer channels", "design": {"channel": "WS2", "host": "Al", "guest": "Ta", "share": 0.1, "nitrogen": 0.2}, "what": "one cell of amorphous Al₀.₉Ta₀.₁O₁.₁₆N₀.₂₉", "formula": "Al45Ta5N14O59", "method": "Quenched from the melt with the learned potential PET-MAD, which also gave the vibrations, and relaxed with its cell in r²SCAN (our DFT code). The gap with vibrations is from one snapshot, so its difference from the gap at rest is noisy. A gap is at Γ. It passes over one filled level for every 20 anions, and up to as many empty ones that are spread over fewer than ten atoms. The number of empty levels that are passed over is 1 in r²SCAN, 1 in HSE06, and in dielectric-dependent PBE0 1 at rest and 2 in the snapshot. So those four gaps may not all end on the same level. With 1 empty level passed over in each, and the same filled ones, the gaps would be 3.82, 4.78, 5.95 and 5.51 eV. Our DFT code is version 0.2.0, and VASP is version 6.6.1, in our patched build r10. PET-MAD gives forces in two ways, as the gradient of its energy and by a quicker direct prediction, which needn't agree with it. This cell was quenched with the gradient, and the glasses in the method's own check against measurements with the direct forces. The optical permittivity is from r²SCAN in VASP.", "check_against_measurements": {"summary": "This method failed its check, against 20 barriers for holes by photoemission on MoS₂ and WS₂ of one or more layers. A change of insulator was 1.31 eV off (root mean square), where 0.5 was allowed and predicting no change gives 1.28. The values were 1.0 eV off, and the worst, one each of TiO₂ and ZnO, 2.5 eV. Three changes of channel on silica were 0.95 eV off, against 0.57. Six conduction edges by internal photoemission were from 0.4 eV too low to 1.4 eV too high. These figures are from before hydrogen was tethered to the anions in the melt. The channel's gap, which the barrier for electrons subtracts, is unchecked, as are the density, the permittivity and the bonds.", "properties": {}}, "caveats": ["By our own rule, a cell is partly crystallised if its cations' strongest Bragg peak is over half a perfect crystal's. Glassy ones have 0.15 to 0.4 of it, and some lie between.", "The hybrid's gaps of these glasses can miss those of real films by about 2 eV either way. Silica's is 9.9 eV against a measured 8.9 (Afanas'ev and Stesmans, 2000)."], "quench_ps": 13.8, "partly_crystallised": false, "density_g_cm3": 3.953, "optical_permittivity_zz": 3.35, "gap_ev": {"r2scan": 3.823, "hse06": 4.782, "dielectric_dependent_pbe0": 5.954, "dielectric_dependent_pbe0_with_vibrations": null}, "cations": {"Al": {"anions_around": 4.578, "median_bond_angstrom": 1.837}, "Ta": {"anions_around": 5.8, "median_bond_angstrom": 2.017}}, "largest_force_left_ev_angstrom": 0.034, "structure_from_learned_potential": {"lattice_angstrom": [[11.135, 0.0, 0.0], [0.0, 11.135, 0.0], [0.0, 0.0, 11.135]], "sites_fractional": [["Al", 0.374, 0.908, 0.6467], ["Al", 0.5245, 0.7584, 0.3258], ["O", 0.7194, 0.6535, 0.5791], ["Al", 0.3551, 0.3353, 0.4089], ["N", 0.6426, 0.3524, 0.0953], ["O", 0.9583, 0.6553, 0.1628], ["O", 0.5744, 0.1418, 0.1633], ["Al", 0.8506, 0.8802, 0.6727], ["Al", 0.3588, 0.8856, 0.9272], ["O", 0.2309, 0.339, 0.9312], ["Al", 0.575, 0.3876, 0.4548], ["O", 0.8358, 0.4899, 0.1463], ["Al", 0.1947, 0.1861, 0.9503], ["N", 0.6049, 0.3096, 0.592], ["N", 0.039, 0.1306, 0.9119], ["N", 0.495, 0.2944, 0.3294], ["Al", 0.5499, 0.1421, 0.3353], ["Ta", 0.469, 0.6429, 0.102], ["N", 0.735, 0.9881, 0.8715], ["Al", 0.2131, 0.8207, 0.2957], ["O", 0.9172, 0.8425, 0.2886], ["O", 0.8668, 0.4761, 0.6224], ["O", 0.5124, 0.1351, 0.7467], ["O", 0.9615, 0.3723, 0.3659], ["Ta", 0.1361, 0.0027, 0.7596], ["Al", 0.8499, 0.4258, 0.4675], ["O", 0.2199, 0.2685, 0.3345], ["O", 0.8285, 0.2595, 0.4915], ["Al", 0.3828, 0.6037, 0.4229], ["O", 0.8297, 0.1499, 0.0215], ["O", 0.6278, 0.0953, 0.4685], ["Al", 0.3609, 0.9541, 0.3883], ["Al", 0.7353, 0.4021, 0.2291], ["O", 0.0078, 0.3689, 0.0185], ["O", 0.4305, 0.4564, 0.505], ["Al", 0.9594, 0.7509, 0.4096], ["O", 0.7206, 0.7119, 0.2836], ["O", 0.8136, 0.1114, 0.6676], ["Al", 0.6103, 0.9001, 0.781], ["Al", 0.8803, 0.6499, 0.6068], ["O", 0.5429, 0.6561, 0.4591], ["O", 0.1989, 0.104, 0.098], ["O", 0.459, 0.6029, 0.702], ["Al", 0.3492, 0.4993, 0.6582], ["O", 0.8585, 0.7337, 0.7494], ["Al", 0.1707, 0.7316, 0.5683], ["O", 0.2757, 0.48, 0.3572], ["Al", 0.8472, 0.4238, 0.7756], ["O", 0.6245, 0.8741, 0.391], ["O", 0.8314, 0.0358, 0.3624], ["N", 0.3593, 0.7889, 0.3669], ["O", 0.7865, 0.2479, 0.2456], ["Ta", 0.8612, 0.1181, 0.8277], ["Al", 0.709, 0.6214, 0.4199], ["O", 0.0109, 0.1736, 0.2044], ["Al", 0.1585, 0.1318, 0.2679], ["O", 0.4397, 0.9283, 0.7954], ["O", 0.1962, 0.9081, 0.9156], ["O", 0.3308, 0.245, 0.5441], ["Al", 0.085, 0.486, 0.6565], ["Al", 0.5321, 0.9724, 0.1454], ["Al", 0.12, 0.448, 0.895], ["O", 0.4738, 0.599, 0.267], ["Al", 0.2142, 0.6938, 0.0322], ["O", 0.9062, 0.8151, 0.5418], ["Al", 0.5736, 0.6883, 0.6294], ["Al", 0.2658, 0.4717, 0.1969], ["O", 0.2949, 0.6127, 0.1405], ["O", 0.218, 0.9884, 0.3224], ["O", 0.2844, 0.6218, 0.5533], ["O", 0.8867, 0.6106, 0.4364], ["N", 0.7012, 0.9514, 0.1563], ["O", 0.0048, 0.4367, 0.7874], ["O", 0.1342, 0.1335, 0.659], ["N", 0.3657, 0.7279, 0.9576], ["O", 0.123, 0.382, 0.5355], ["N", 0.8027, 0.7524, 0.0099], ["O", 0.9694, 0.9359, 0.0644], ["O", 0.4015, 0.3699, 0.7511], ["O", 0.5032, 0.8282, 0.6064], ["Ta", 0.7977, 0.9213, 0.0212], ["Al", 0.1164, 0.4037, 0.3649], ["O", 0.2811, 0.1027, 0.8471], ["Al", 0.7885, 0.6486, 0.146], ["Al", 0.4661, 0.2573, 0.6585], ["Al", 0.4912, 0.2905, 0.1393], ["O", 0.1103, 0.4608, 0.2139], ["O", 0.6409, 0.6029, 0.0868], ["Al", 0.9753, 0.2161, 0.0489], ["Al", 0.1699, 0.2222, 0.5351], ["O", 0.0486, 0.6356, 0.6146], ["O", 0.2128, 0.5021, 0.7511], ["O", 0.1097, 0.578, 0.9895], ["O", 0.755, 0.5193, 0.8712], ["O", 0.9665, 0.9632, 0.7535], ["O", 0.0665, 0.1468, 0.4282], ["O", 0.46, 0.0185, 0.2867], ["O", 0.1175, 0.7595, 0.4121], ["O", 0.364, 0.3801, 0.1255], ["Al", 0.4745, 0.6486, 0.8506], ["Al", 0.7124, 0.2022, 0.1113], ["O", 0.8141, 0.2793, 0.8239], ["N", 0.7066, 0.4595, 0.3827], ["Al", 0.5853, 0.9485, 0.5252], ["N", 0.1578, 0.8197, 0.1379], ["Al", 0.7093, 0.1907, 0.5743], ["O", 0.5051, 0.805, 0.1615], ["Al", 0.7606, 0.8965, 0.303], ["Al", 0.9947, 0.8034, 0.1555], ["Al", 0.9975, 0.505, 0.111], ["Al", 0.6432, 0.4751, 0.9868], ["N", 0.2106, 0.8767, 0.6585], ["N", 0.6104, 0.7375, 0.8118], ["O", 0.4519, 0.2391, 0.9739], ["O", 0.696, 0.9204, 0.6436], ["O", 0.4477, 0.9929, 0.0077], ["Al", 0.3905, 0.3766, 0.9145], ["N", 0.4832, 0.5151, 0.951], ["Al", 0.7581, 0.6862, 0.8628], ["O", 0.4146, 0.0049, 0.5263], ["Al", 0.1282, 0.9657, 0.0482], ["Al", 0.4407, 0.1086, 0.8822], ["Ta", 0.9097, 0.1801, 0.3603]]}, "structure_after_r2scan": {"lattice_angstrom": [[11.131, -0.03, 0.011], [-0.03, 11.255, -0.138], [0.011, -0.138, 10.93]], "sites_fractional": [["Al", 0.3754, 0.9035, 0.6453], ["Al", 0.5272, 0.7588, 0.3271], ["O", 0.72, 0.6526, 0.582], ["Al", 0.3551, 0.336, 0.4106], ["N", 0.6412, 0.356, 0.092], ["O", 0.9659, 0.6529, 0.2036], ["O", 0.5783, 0.1423, 0.1629], ["Al", 0.8559, 0.8742, 0.662], ["Al", 0.3559, 0.8835, 0.9275], ["O", 0.2261, 0.3367, 0.936], ["Al", 0.5744, 0.3863, 0.4582], ["O", 0.8335, 0.4981, 0.1447], ["Al", 0.1921, 0.1838, 0.9489], ["N", 0.6041, 0.3126, 0.597], ["N", 0.0334, 0.1415, 0.9037], ["N", 0.4931, 0.2939, 0.3272], ["Al", 0.546, 0.1426, 0.3352], ["Ta", 0.4676, 0.6434, 0.1012], ["N", 0.7366, 0.986, 0.873], ["Al", 0.2068, 0.8145, 0.2929], ["O", 0.9073, 0.8455, 0.2793], ["O", 0.8643, 0.4777, 0.6251], ["O", 0.5109, 0.1346, 0.7446], ["O", 0.9643, 0.3739, 0.3671], ["Ta", 0.1368, 0.9988, 0.7526], ["Al", 0.8499, 0.4307, 0.4668], ["O", 0.2218, 0.2659, 0.335], ["O", 0.8255, 0.2666, 0.4901], ["Al", 0.3833, 0.6029, 0.4249], ["O", 0.8285, 0.1455, 0.0228], ["O", 0.625, 0.0984, 0.4691], ["Al", 0.3577, 0.9511, 0.385], ["Al", 0.7354, 0.4062, 0.2263], ["O", 0.0006, 0.3718, 0.0224], ["O", 0.4312, 0.457, 0.5078], ["Al", 0.9541, 0.7316, 0.381], ["O", 0.7133, 0.7065, 0.2897], ["O", 0.8147, 0.1184, 0.6627], ["Al", 0.6145, 0.8975, 0.7796], ["Al", 0.8835, 0.6483, 0.6039], ["O", 0.5406, 0.6588, 0.4617], ["O", 0.1973, 0.1009, 0.0967], ["O", 0.462, 0.605, 0.7024], ["Al", 0.35, 0.4999, 0.6637], ["O", 0.8636, 0.7371, 0.7493], ["Al", 0.1668, 0.7272, 0.5624], ["O", 0.2791, 0.4773, 0.357], ["Al", 0.8472, 0.4232, 0.777], ["O", 0.6239, 0.8786, 0.3896], ["O", 0.8289, 0.0453, 0.3604], ["N", 0.3564, 0.7875, 0.3648], ["O", 0.7926, 0.2567, 0.2382], ["Ta", 0.8621, 0.1225, 0.8248], ["Al", 0.7049, 0.6175, 0.4226], ["O", 0.013, 0.1788, 0.2027], ["Al", 0.1563, 0.1295, 0.2681], ["O", 0.4391, 0.9287, 0.7973], ["O", 0.1947, 0.9107, 0.9126], ["O", 0.3338, 0.2444, 0.5446], ["Al", 0.0892, 0.4861, 0.6605], ["Al", 0.5309, 0.9718, 0.1442], ["Al", 0.1124, 0.4415, 0.9031], ["O", 0.4732, 0.5975, 0.2662], ["Al", 0.2115, 0.6889, 0.0303], ["O", 0.9069, 0.8021, 0.5285], ["Al", 0.5763, 0.6895, 0.6314], ["Al", 0.268, 0.4717, 0.1951], ["O", 0.2925, 0.6112, 0.1394], ["O", 0.2141, 0.9846, 0.3189], ["O", 0.2838, 0.6213, 0.5554], ["O", 0.8831, 0.5986, 0.4349], ["N", 0.698, 0.9485, 0.1536], ["O", 0.0055, 0.4302, 0.7864], ["O", 0.1382, 0.1273, 0.6524], ["N", 0.3634, 0.7268, 0.9566], ["O", 0.1287, 0.3801, 0.538], ["N", 0.8356, 0.7555, 0.0234], ["O", 0.9743, 0.9485, 0.0695], ["O", 0.3999, 0.3711, 0.7563], ["O", 0.5116, 0.831, 0.6136], ["Ta", 0.8044, 0.9319, 0.0238], ["Al", 0.1199, 0.4, 0.3663], ["O", 0.2782, 0.1015, 0.8431], ["Al", 0.7861, 0.6524, 0.1521], ["Al", 0.4652, 0.2581, 0.6621], ["Al", 0.4914, 0.2902, 0.1402], ["O", 0.1142, 0.4544, 0.214], ["O", 0.6443, 0.6132, 0.0797], ["Al", 0.9722, 0.2203, 0.0493], ["Al", 0.1732, 0.2216, 0.5347], ["O", 0.0496, 0.6305, 0.616], ["O", 0.2141, 0.5041, 0.7587], ["O", 0.1, 0.5764, 0.9957], ["O", 0.7608, 0.5245, 0.8738], ["O", 0.9662, 0.9653, 0.744], ["O", 0.0655, 0.1483, 0.426], ["O", 0.4566, 0.0195, 0.2849], ["O", 0.1128, 0.7485, 0.4053], ["O", 0.3694, 0.3855, 0.1186], ["Al", 0.4795, 0.6506, 0.8528], ["Al", 0.7105, 0.2084, 0.1069], ["O", 0.8111, 0.2821, 0.8302], ["N", 0.7028, 0.4577, 0.3833], ["Al", 0.5867, 0.9531, 0.5275], ["N", 0.1493, 0.812, 0.1319], ["Al", 0.7081, 0.1958, 0.5741], ["O", 0.5064, 0.8045, 0.1616], ["Al", 0.7614, 0.9069, 0.3058], ["Al", 0.9792, 0.7948, 0.1367], ["Al", 0.9968, 0.5071, 0.1223], ["Al", 0.6446, 0.4795, 0.9851], ["N", 0.2111, 0.8728, 0.653], ["N", 0.6176, 0.7397, 0.8217], ["O", 0.4485, 0.2355, 0.975], ["O", 0.7034, 0.9212, 0.6406], ["O", 0.4428, 0.9926, 0.0105], ["Al", 0.3879, 0.376, 0.924], ["N", 0.4842, 0.5179, 0.951], ["Al", 0.7693, 0.6905, 0.8705], ["O", 0.4162, 0.9992, 0.526], ["Al", 0.1326, 0.9582, 0.0548], ["Al", 0.4374, 0.1039, 0.8804], ["Ta", 0.9099, 0.1871, 0.3587]]}, "notes_on_the_results": {"why_null": "Values of dielectric_dependent_pbe0_with_vibrations that aren't known to be sound are left out."}, "run_times": ["r²SCAN and HSE06 on the channel in our DFT code, 2 runs (3 to 12 atoms): 22 to 28 s each on 16 vCPUs (AMD EPYC, Intel Xeon).", "melt and quench of the film with PET-MAD, 16 runs (152 atoms): 901 to 2,633 s each on 4 vCPUs (AMD EPYC, Intel Xeon).", "relaxation of the sheet on the film with PET-MAD and D3, 16 runs (188 atoms): 543 to 1,011 s each on 4 vCPUs (AMD EPYC).", "r²SCAN+rVV10 relaxation of the stack in our DFT code, 16 runs (188 atoms): 51 to 199 s each on 16 vCPUs (AMD EPYC, Intel Xeon).", "melt, quench and vibrations of the glass with PET-MAD, on its energy's gradient, 6 runs (123 atoms): 2,535 to 4,511 s each on 4 vCPUs (Intel Xeon).", "r²SCAN relaxation of the glass in our DFT code, 6 runs (123 atoms): 158 to 336 s each on 16 vCPUs (AMD EPYC, Intel Xeon).", "levels of the glass in our DFT code, once with HSE06 and twice with dielectric-dependent PBE0, 6 runs (123 atoms): 156 to 333 s each on 16 vCPUs (AMD EPYC, Intel Xeon)."]}